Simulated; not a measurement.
{"material": "amorphous SiO₂/largely crystalline HfO₂ with an oxide layer of 50% In and 50% Mo", "family": "dipole layers between amorphous silica and largely crystalline hafnia", "design": {"dopant": "Mo", "codopant": "In", "share": 50}, "added_cations_1e14_per_cm2": {"In": 3.63, "Mo": 3.63}, "method": "Learned potentials made this structure. NEP89 quenched the two films, and PET-MAD relaxed them, and then, with every mass set to 25 u, melted the middle of the stack at 5000 K, held it at 3200 K for 4.5 ps, cooled it to 1400 K in 9 ps and then to 100 K, and relaxed it. r²SCAN at 500 eV (PAW, Γ point, dipole correction) then relaxed it for up to 12 steps, towards 0.12 eV/Å. Atoms tagged 0 stayed where the potentials put them, and those tagged 2 moved as one body. The undoped stacks' and crystalline oxides' values were calculated beforehand in the DFT code, with the same PAW files. A threshold shift is the vacuum step of a blank, which is the same stack with a layer of HfO₂, less this stack's.", "check_against_measurements": "This method missed its check: for six elements, differences between mean shifts were 0.32 V off, where 0.25 was allowed and predicting no change gives 0.44. That supports a large change's direction, and not its size. The other quantities are unchecked. No measured shift was compared for In. No measured shift was compared for Mo.", "limits": "There is no silicon channel, gate metal or fixed charge, and the layer was put at the interface by hand. The potentials have no explicit long-range electrostatics. PET-MAD's energies favour large dipoles more than r²SCAN's do, so it probably exaggerates differences between layers. The slab's free faces can set its gap. The melt's height is fixed by an assumed volume for each oxide, which the added thickness mostly repeats.", "note": "This is one small glass. Its step scatters from glass to glass by 0.6 to 1.2 V, depending on the layer, so only the mean of many is a prediction. A state's shares are as the DFT code divides it among the atoms, and another division would give other shares.", "zero_of_the_shifts": "The blank only adds HfO₂ to HfO₂, which should shift nothing, yet its vacuum step lies 0.26 ± 0.05 V from that of the stack with no layer, for an unknown cause. So the zero of these shifts is unsure by about that much, and those from the blank were mostly more negative than the measured ones. This layer's mean shift is negative from the blank and positive from the stack with no layer, so the calculation doesn't show which way it moves a threshold.", "threshold_shift_of_all_cells_V": {"mean": -0.236, "standard_error": 0.079, "cells": 126, "mean_from_the_stack_with_no_layer": 0.022}, "r2SCAN": {"vacuum_step_hafnia_less_silica_eV": -1.339, "slab_gap_eV": 2.847, "highest_filled_state_shares": {"O": 0.96, "Si": 0.02, "Hf": 0.02, "In": 0.0, "Mo": 0.0}, "lowest_empty_state_shares": {"O": 0.39, "Si": 0.0, "Hf": 0.05, "In": 0.02, "Mo": 0.55}, "threshold_shift_V": 0.332, "largest_force_left_eV_per_angstrom": 0.079, "dopants": {"In": {"effective_coordination_number": 4.75, "oxygen_bond_angstrom": 2.125, "share_of_its_oxygens_on_Si": 0.32, "share_of_its_oxygens_on_Hf": 0.68}, "Mo": {"effective_coordination_number": 4.23, "oxygen_bond_angstrom": 1.801, "share_of_its_oxygens_on_Si": 0.33, "share_of_its_oxygens_on_Hf": 0.39}}, "Si_O_Si_bridges": 38, "oxygens_on_one_Si": 20, "O_O_bonds": 0}, "structure_from_the_learned_potentials": {"cell_angstrom": [10.5, 10.5, 30.0], "elements": "O Si O Si O O O O O O Si O Si O O O O Si O Si O O O Si O O Si O O O O Si Si Si O O Si O Si O O O O O O O Si Si Si O Si O Si Si O Si O O O O Si O Si Si O O O O O O Si O O Hf O O Hf Hf Hf Hf O Hf O O Hf O Hf Hf Hf Hf O Hf O O O Hf O O Hf Hf O O O O O O O O O O O Hf Hf O O O O O Hf O Hf Hf O Hf Hf O O O Hf O O O O O O O Hf O O O O O O O In O Mo O O In Mo O O O O O O In O Mo O O O In O O O Mo O O", "tags": "01110011101001001010010001100110000011100011000111010000011110111111101121121222211212222111122112211222212212121121222121121112222112111112121111111111111111111111111111", "positions_angstrom": [[3.092, 1.121, 7.681], [2.759, 9.346, 10.58], [2.612, 5.597, 9.9], [5.792, 9.214, 10.833], [2.183, 6.984, 5.89], [3.866, 6.94, 7.93], [1.668, 2.046, 9.87], [1.993, 7.923, 10.598], [0.487, 0.699, 12.036], [9.058, 6.115, 8.599], [1.538, 0.026, 13.084], [5.565, 9.463, 7.523], [1.804, 0.98, 8.646], [5.227, 5.954, 10.008], [3.583, 2.873, 5.867], [0.832, 9.074, 6.528], [8.61, 4.324, 10.405], [8.568, 6.41, 7.089], [1.936, 10.077, 9.421], [7.041, 9.083, 8.084], [3.903, 4.361, 8.164], [7.399, 6.194, 11.489], [1.005, 6.893, 8.201], [4.42, 4.039, 6.65], [9.868, 6.897, 6.199], [5.57, 7.952, 11.84], [4.794, 9.929, 16.177], [9.535, 0.22, 5.52], [8.294, 2.97, 8.15], [9.665, 2.012, 10.284], [4.324, 9.431, 10.184], [8.001, 0.454, 6.053], [0.483, 0.132, 6.255], [3.167, 1.306, 6.076], [6.786, 10.088, 5.315], [8.024, 4.979, 6.466], [1.308, 3.956, 13.479], [4.15, 5.471, 15.479], [6.478, 1.539, 11.803], [7.524, 7.674, 7.33], [7.779, 2.079, 5.874], [0.487, 0.898, 7.702], [6.842, 8.835, 9.648], [8.752, 2.92, 16.08], [7.997, 10.326, 7.582], [5.934, 3.531, 6.856], [3.774, 6.914, 6.286], [5.782, 6.348, 11.496], [0.557, 2.024, 11.081], [2.698, 9.912, 12.102], [7.532, 3.424, 6.798], [2.892, 3.839, 13.834], [3.947, 5.738, 9.037], [5.308, 9.598, 5.926], [4.627, 8.132, 5.574], [0.841, 7.464, 6.678], [4.285, 0.281, 5.508], [2.23, 1.154, 13.983], [6.448, 10.402, 11.662], [9.115, 7.933, 10.588], [8.391, 2.873, 9.793], [4.343, 5.45, 5.822], [1.423, 6.664, 9.776], [3.873, 3.915, 15.188], [7.081, 2.159, 10.426], [0.128, 4.381, 17.342], [0.896, 3.256, 12.094], [0.252, 5.94, 10.672], [4.935, 1.97, 11.94], [1.712, 0.873, 5.443], [9.951, 4.001, 15.932], [3.409, 0.249, 16.391], [3.662, 3.148, 22.678], [4.523, 6.932, 14.248], [0.442, 1.322, 17.233], [8.863, 8.394, 24.633], [3.622, 10.057, 20.459], [10.159, 3.143, 24.261], [2.248, 8.396, 23.16], [4.911, 3.144, 24.262], [6.383, 10.144, 22.871], [7.047, 1.794, 15.185], [0.326, 8.798, 17.222], [8.912, 6.643, 22.675], [3.534, 3.076, 20.387], [8.862, 1.396, 24.633], [10.159, 6.643, 24.261], [10.161, 10.143, 24.262], [7.496, 1.394, 23.157], [1.068, 5.005, 19.014], [2.411, 8.401, 21.094], [2.416, 1.648, 17.422], [3.874, 1.301, 18.899], [8.911, 10.142, 22.676], [3.614, 8.397, 24.636], [6.528, 4.758, 19.156], [9.9, 1.524, 19.719], [3.613, 4.9, 24.637], [2.247, 4.897, 23.161], [3.511, 6.684, 20.514], [7.229, 6.665, 19.155], [0.804, 4.894, 24.683], [3.613, 1.397, 24.635], [8.863, 4.895, 24.634], [1.134, 6.646, 22.872], [4.651, 8.15, 19.936], [8.913, 3.144, 22.674], [6.056, 8.393, 24.681], [6.585, 1.912, 17.124], [6.385, 3.143, 22.872], [6.814, 5.287, 17.027], [4.911, 10.143, 24.262], [9.02, 1.562, 17.697], [2.678, 1.363, 21.092], [6.055, 1.393, 24.684], [7.912, 0.054, 18.772], [1.134, 3.144, 22.874], [1.134, 10.146, 22.873], [7.498, 4.894, 23.157], [5.58, 10.391, 20.305], [2.246, 1.395, 23.161], [8.894, 10.372, 20.557], [9.713, 7.65, 14.316], [7.496, 8.394, 23.158], [5.959, 1.247, 18.881], [5.524, 2.97, 19.864], [2.407, 9.556, 18.797], [3.662, 10.145, 22.677], [4.91, 6.643, 24.261], [6.383, 6.643, 22.87], [3.663, 6.647, 22.677], [0.008, 9.28, 19.966], [10.382, 6.843, 19.191], [0.805, 8.394, 24.685], [7.598, 4.776, 20.956], [4.702, 5.295, 19.671], [8.97, 3.094, 20.585], [2.434, 4.859, 20.958], [2.187, 3.284, 18.899], [0.805, 1.393, 24.685], [5.586, 0.334, 14.99], [6.055, 4.893, 24.683], [7.882, 8.559, 20.913], [2.698, 7.532, 13.567], [6.48, 8.627, 19.144], [8.187, 7.84, 16.677], [1.006, 7.168, 14.178], [2.237, 6.772, 18.859], [4.631, 8.473, 15.511], [9.67, 9.371, 15.474], [7.716, 6.339, 15.925], [8.478, 0.406, 15.923], [7.728, 1.449, 21.112], [6.664, 6.748, 14.599], [0.446, 3.498, 14.771], [8.031, 3.182, 18.812], [5.6, 9.861, 17.6], [8.842, 6.608, 20.523], [7.301, 1.846, 13.184], [1.014, 8.408, 18.775], [0.854, 9.403, 14.062], [1.35, 6.756, 15.766], [10.235, 4.61, 20.394], [4.177, 1.469, 13.709], [4.998, 5.69, 12.707], [0.88, 5.55, 13.305], [5.206, 3.03, 14.82], [8.941, 6.249, 10.409], [3.079, 3.156, 16.36], [9.143, 5.329, 15.374]]}, "structure_after_r2SCAN": {"cell_angstrom": [10.5, 10.5, 30.0], "elements": "O Si O Si O O O O O O Si O Si O O O O Si O Si O O O Si O O Si O O O O Si Si Si O O Si O Si O O O O O O O Si Si Si O Si O Si Si O Si O O O O Si O Si Si O O O O O O Si O O Hf O O Hf Hf Hf Hf O Hf O O Hf O Hf Hf Hf Hf O Hf O O O Hf O O Hf Hf O O O O O O O O O O O Hf Hf O O O O O Hf O Hf Hf O Hf Hf O O O Hf O O O O O O O Hf O O O O O O O In O Mo O O In Mo O O O O O O In O Mo O O O In O O O Mo O O", "tags": "01110011101001001010010001100110000011100011000111010000011110111111101121121222211212222111122112211222212212121121222121121112222112111112121111111111111111111111111111", "positions_angstrom": [[3.092, 1.121, 7.681], [2.717, 9.333, 10.569], [2.627, 5.635, 9.924], [5.746, 9.188, 10.805], [2.183, 6.984, 5.89], [3.866, 6.94, 7.93], [1.624, 2.054, 9.849], [1.897, 7.94, 10.618], [0.41, 0.67, 11.94], [9.058, 6.115, 8.599], [1.474, 0.074, 13.012], [5.565, 9.463, 7.523], [1.804, 0.98, 8.646], [5.262, 5.96, 9.961], [3.583, 2.873, 5.867], [0.832, 9.074, 6.528], [8.522, 4.316, 10.4], [8.568, 6.41, 7.089], [1.923, 10.074, 9.403], [7.041, 9.083, 8.084], [3.903, 4.361, 8.164], [7.401, 6.186, 11.53], [1.005, 6.893, 8.201], [4.42, 4.039, 6.65], [9.868, 6.897, 6.199], [5.554, 7.932, 11.828], [4.661, 10.006, 15.97], [9.535, 0.22, 5.52], [8.294, 2.97, 8.15], [9.584, 1.996, 10.252], [4.274, 9.335, 10.15], [8.001, 0.454, 6.053], [0.483, 0.132, 6.255], [3.167, 1.306, 6.076], [6.786, 10.088, 5.315], [8.024, 4.979, 6.466], [1.219, 4.012, 13.354], [4.058, 5.544, 15.347], [6.351, 1.566, 11.658], [7.524, 7.674, 7.33], [7.779, 2.079, 5.874], [0.487, 0.898, 7.702], [6.825, 8.828, 9.645], [8.608, 3.006, 15.834], [7.997, 10.326, 7.582], [5.934, 3.531, 6.856], [3.774, 6.914, 6.286], [5.79, 6.326, 11.466], [0.481, 2.016, 11.023], [2.676, 9.971, 12.065], [7.532, 3.424, 6.798], [2.808, 3.929, 13.67], [3.947, 5.738, 9.037], [5.308, 9.598, 5.926], [4.627, 8.132, 5.574], [0.841, 7.464, 6.678], [4.285, 0.281, 5.508], [2.106, 1.28, 13.849], [6.327, 10.425, 11.612], [9.092, 7.92, 10.558], [8.326, 2.87, 9.77], [4.343, 5.45, 5.822], [1.405, 6.663, 9.773], [3.783, 3.995, 15.019], [6.982, 2.136, 10.281], [-0.079, 4.472, 17.166], [0.778, 3.267, 12.008], [0.234, 5.905, 10.629], [4.811, 2.012, 11.765], [1.712, 0.873, 5.443], [9.805, 4.091, 15.735], [3.274, 0.323, 16.156], [3.461, 3.27, 22.406], [4.432, 6.984, 14.092], [0.284, 1.411, 16.993], [8.661, 8.516, 24.361], [3.447, 10.188, 20.197], [9.958, 3.265, 23.989], [2.047, 8.517, 22.888], [4.71, 3.265, 23.991], [6.182, 10.265, 22.599], [6.93, 1.866, 14.978], [0.193, 8.882, 17.009], [8.71, 6.764, 22.403], [3.353, 3.189, 20.119], [8.661, 1.518, 24.361], [9.958, 6.764, 23.989], [9.959, 10.264, 23.99], [7.295, 1.515, 22.885], [0.915, 5.117, 18.801], [2.202, 8.512, 20.802], [2.263, 1.708, 17.19], [3.726, 1.407, 18.677], [8.71, 10.264, 22.404], [3.412, 8.518, 24.364], [6.345, 4.869, 18.884], [9.731, 1.638, 19.488], [3.412, 5.022, 24.365], [2.046, 5.018, 22.889], [3.35, 6.805, 20.244], [7.056, 6.771, 18.892], [0.602, 5.016, 24.411], [3.412, 1.518, 24.364], [8.662, 5.017, 24.362], [0.933, 6.767, 22.6], [4.487, 8.276, 19.711], [8.712, 3.266, 22.403], [5.855, 8.514, 24.409], [6.502, 1.957, 16.926], [6.183, 3.265, 22.6], [6.682, 5.366, 16.778], [4.709, 10.264, 23.99], [8.857, 1.65, 17.458], [2.47, 1.486, 20.823], [5.854, 1.515, 24.412], [7.762, 0.131, 18.537], [0.933, 3.266, 22.602], [0.933, 10.267, 22.601], [7.296, 5.015, 22.886], [5.405, 10.497, 20.086], [2.045, 1.517, 22.89], [8.736, 10.485, 20.31], [9.633, 7.739, 14.047], [7.295, 8.516, 22.886], [5.824, 1.354, 18.689], [5.344, 3.102, 19.6], [2.242, 9.713, 18.527], [3.461, 10.267, 22.406], [4.709, 6.765, 23.989], [6.182, 6.765, 22.599], [3.462, 6.768, 22.405], [-0.163, 9.406, 19.715], [10.236, 6.96, 18.972], [0.604, 8.516, 24.413], [7.399, 4.896, 20.695], [4.515, 5.413, 19.388], [8.783, 3.21, 20.321], [2.238, 4.982, 20.681], [2.009, 3.379, 18.643], [0.604, 1.515, 24.413], [5.467, 0.396, 14.791], [5.854, 5.014, 24.411], [7.705, 8.669, 20.656], [2.62, 7.569, 13.415], [6.321, 8.729, 18.902], [8.111, 7.926, 16.456], [0.921, 7.229, 14.017], [2.089, 6.893, 18.589], [4.524, 8.532, 15.342], [9.537, 9.413, 15.271], [7.611, 6.428, 15.712], [8.358, 0.471, 15.694], [7.52, 1.568, 20.825], [6.581, 6.871, 14.386], [0.368, 3.567, 14.653], [7.868, 3.313, 18.553], [5.44, 9.97, 17.403], [8.663, 6.715, 20.258], [7.197, 1.938, 12.996], [0.881, 8.518, 18.563], [0.836, 9.455, 14.008], [1.212, 6.809, 15.616], [10.05, 4.725, 20.148], [4.06, 1.538, 13.546], [4.942, 5.659, 12.628], [0.786, 5.596, 13.178], [5.108, 3.104, 14.647], [8.926, 6.235, 10.411], [2.986, 3.215, 16.173], [9.03, 5.422, 15.139]]}, "run_times": ["melt and quench of 2 cells with the learned potential PET-MAD, 64 runs (170 atoms): 1,964 to 9,350 s each on 4 vCPUs (AMD EPYC, Intel Xeon).", "r²SCAN relaxation, 128 runs (170 atoms): 116 to 1,309 s each on 16 vCPUs (AMD EPYC, Intel Xeon).", "HSE06 single point, 4 runs (170 atoms): 805 to 995 s each on 16 vCPUs (Intel Xeon)."]}